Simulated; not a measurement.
{"film": "NiAl", "face": "NiAl(110)", "precursor": "Ni(EtCp)2", "co_reactants": ["AlI3", "H2"], "abbreviations": {"EtCpH": "1-ethylcyclopentadiene, C7H10", "EtCp": "ethylcyclopentadienyl, C7H9"}, "about": "A calculated cycle of thermal atomic layer deposition (ALD), in growth on one face of the film itself, so it says nothing of nucleation on another material. Its values are calculated, and use a measurement only where they say so. The precursor and the process may never have been tried, and volatility wasn't calculated. * marks an adsorbed species, (g) a gas and (s) a solid. Formulas show which atoms are joined, and no multiple bonds.", "caveat": "In rev-vdW-DF2's tests of this slab with Cl, CO and an adatom, a finer k-mesh than the energies' moved an energy of adsorption by up to 0.02 eV (1.2%), a wider cell (where the site was the same) by 0.01 eV (1.1%), and more held layers by 0.04 eV (2.9%), where the percentages are of those energies' mean size.", "series": ["Thermal ALD on NiAl(110) with AlI3 and then H2, in which the metal's precursor changes", "Thermal ALD on NiAl(110) from Ni(EtCp)2, in which the co-reactant changes", "Thermal ALD from Ni(EtCp)2 and AlI3 and then H2, in which the film or its face changes"], "conditions": "Ni(EtCp)2 at 10 Pa for 2 s, then AlI3 at 100 Pa for 10 s, then H2 at 100 Pa for 10 s, each followed by 5 s in vacuum. Single AlI3 units are in equilibrium with larger molecules, which are taken to land as such units with no barrier.", "method": {"slab": "The slab was cut from the crystal at rev-vdW-DF2's lattice (a = 2.881 Å), and is 6.2 Å thick, with its lowest 50% of atoms held and Al and Ni outermost. In rev-vdW-DF2 it had the lowest surface energy of 8 endings of 5 low-index faces that aren't polar, each in its smallest cell, at chemical potentials midway between those of the film's equilibria with its two neighbouring solids.", "dft": "Plane-wave PAW DFT in our DFT code. Each adsorbed fragment and each step was calculated alone on a slab about 11 to 14 Å wide. Learned potentials proposed poses and paths, and rev-vdW-DF2 gave the structures and the adsorbates' harmonic vibrations. r²SCAN+rVV10, optB88-vdW and RPBE are single points on those. optB88-vdW is close kin to rev-vdW-DF2, so their agreement shows little. RPBE has no dispersion, and can leave a molecule unbound on those structures, which acts as a false barrier to its landing, so its kinetics means little for bulky precursors.", "network": "The steps were listed by rule: the loss of each ligand, the scissions of small fragments, chosen transfers of H and of ligands, and the ways to volatile products. A step outside that list may be faster. A metal complex or silane that any of our cycles doses is taken only in the pose in which it lands, even where a step makes it on the face. Some have a form that is lower by 0.2 to about 2 eV, so such a step can be far too slow. A larger ligand breaks down only by the one or two routes that a rough search with the learned potential PET-MAD found easiest, and takes H in one order. That choice matters: for one Ru precursor, adding other cycles' carbon fragments cut the growth 7 to 600 times, and the precursor's own deposition thousands of times. The co-reactant by itself runs on all this cycle's steps, which depend on the precursor's ligands, so its own deposit, and whether growth counts as self-limited, can differ greatly between cycles on one face.", "rates": "Harmonic transition-state theory, on the adsorbates' own modes less a saddle's lowest, with those under 50 cm⁻¹ raised to that, and ideal gases with their full entropy. There's no tunnelling, and equivalent paths count once. Diffusion and a molecule's landing in its adsorbed state are assumed to have no barrier. An atom joins or leaves a solid, with no barrier, as a bare adatom. On a flat face a lone one usually lies well above the solid, so the last ligand may leave more easily at a real step or island. A metal atom can also do so with one of the face's O, as at a kink, and in a further run with one halogen. Either can give etching, which may or may not be real. Where DFT's layers of a compound film's own elements, or of Al or Zn, gather into islands, atoms also pass straight between those and the solids, which can speed etching as well as growth, though a step's values are a lone adatom's. Other atoms first have to leave theirs.", "simulation": "Our own mean-field rate equations, with 15 sites a nm² and nothing fitted to measurements, ran from the clean face for up to 100 cycles. Residues can go on building up for thousands, so even a growth that isn't marked as still changing may later fall, or stop. By-products never return, one with a metal, Si or B but no C or H leaves no faster than its vapour pressure in that functional allows (where it isn't also a reactant, and the calculated solids and 100 Pa of O2 can make it up; RPBE's is often many powers of ten above the others', and can give false etching), and the face keeps its structure. In a cycle, residues stay on top and block the face, and a solid that their chemical potentials favour is only noted. The precursor was also run by itself, on the steps that all its cycles on this face share, and once more with its metal's carbides, nitrides, oxides and phosphides free to grow and one atomic layer of the film within reach. Any carbon of its own can also become graphite, with no barrier, in a third such run, and in no other. In those three its own O, and its N except on a nitride, are crowded as its other fragments are. No other solid has a surface of its own, so the model can miss the growth of an oxide that ends a real window. The cycles ended sooner only where they repeated exactly, or were very slow to integrate. Any others are marked as still changing if their deposit varied by over 5% plus 0.005 atoms a nm² in the last 30, unless they swing. A swing's mean can depend on the time steps. The metal and each calculated compound of the film's two elements can grow, with no barrier to nucleation or to mixing, though a bare metal atom reaches a compound only through its pure solid, and one atomic layer of the earlier film can react in each cycle, or in the whole of a reactant's run by itself. Many windows rest on that depth. Bare foreign adatoms that are under 1e-20 a site name no solid, unless the face also holds islands of them, or bare carbon chains.", "crowding": "A fragment's binding weakens as in DFT's layers of it, or of one with the same two or more atoms other than H, and steeply beyond the densest, which a small cell can make too sharp for a large ligand. Any other, and NH3, is raised by the layer's spreading pressure times its van der Waals footprint, and if it's volatile by at most its binding. Any attraction in DFT's layers is left out, unless single atoms gather into islands. A gas with a calculated vapour pressure counts as volatile above 1e-4 Pa, a sharp switch that can itself start or stop the growth. Only this cycle's own layers lend their curves, so another cycle on this face may crowd the same fragment differently. A molecule that may lie on top of the layer takes almost no room, so one that evaporates slowly can pile up past a layer. A metal complex's saddle is raised as its reactants are, and any other by the mean of its two sides. There are no hydrogen bonds between unlike species, so NH3 and H2O are hindered too much. In 5678 of our rev-vdW-DF2 calculations of a fragment or a saddle in a layer of another, made after this rule was chosen, the mean rise was 0.52 eV, and 0.80 eV by this rule, whose mean error was 0.50 eV (77% of the rises' mean size). 40% of those layers were of O, CO, Cl or F, and 75% on pure metals. A full layer can jam, since a step's products need their whole size in it, which can give a false lack of growth. Growth can be very sensitive to those sizes: making one residue 7% smaller cut one cycle's a hundredfold, and giving fragments that differ only in H their own sizes, in place of one, moved some onsets by over 200 K, in several functionals alike. The model also assumes that H crowds only H, that bare metal atoms crowd only each other, that a co-reactant's own O, N, halogen, Si, B, Al or Zn species crowd only each other (but for O beside a halide or oxide precursor), and that all the rest crowd each other. In DFT's layers those groups do crowd each other. The assumption stands in for a real layer's defects and for reactions on top of it, so the groups' amounts can add up to more than a real face holds. One further run has a single group. Where a layer was calculated in two cells, and its lone fragment binds more strongly in the wider one than in the narrower, that gain is left out, as is any smaller repulsion."}, "checks_against_measurements": ["This model missed our pass mark against published processes (70% of each outcome right, and temperatures within 50 K, better than guessing their median and 75% in order). So did an earlier version, whose cases guided its changes. It ran at its own doses, on flat faces, and is fitted to no case, but wasn't built blind to any. Growth counted, self-limited or not, at any temperature that the paper tried, unless one foreign solid stayed favoured. The figures are rev-vdW-DF2's. Its new cases are too few for a pass. Of 6 processes that grew the metal, it grew it in 3, but all of those are just old cases with one more dose. In 6 that grew an oxide or a nitride, it grew no metal, but nothing else either. For 7 precursors, its temperatures of decomposition were a mean 219 K from the published ones (42% of the absolute temperature; +162 K with its sign), or 120 K (23%; +40 K) if their carbon can become graphite, against 85 K for guessing their median. Many of the published ones are only upper bounds, and one is disputed. On the old cases, which are no test of the changes, it grew the metal in 19 of the 24 that did (RPBE in 4, and rev-vdW-DF2 in 2 if every adsorbate crowds every other), and wrongly in 3 of the 11 that didn't. It was off by 78 K (16%; +58 K) in 18 lowest reported temperatures of growth, against 47 K for guessing, and by 267 K (50%; +255 K) in 8 of decomposition, or 126 K (24%; +37 K) with graphite, against 86 K. Temperatures outside 50 to 650 °C count as those ends, and without graphite 9 of the 15 precursors didn't decompose below 650 °C. Most of the processes that grew the metal burn the ligands of Ru, Rh or Ir, and none confirms the model's growth from a chloride, or of a silicide or an aluminide.", "Against the tabulated enthalpies of 26 whole reactions of 12 precursors (halides, carbonyls and RuO₄), for each molecule of precursor, the mean absolute error was 1.57 eV (47% of the mean size) in rev-vdW-DF2, 1.59 (47%) in r²SCAN+rVV10, 1.94 (57%) in optB88-vdW and 1.76 (52%) in RPBE. Every one was too far uphill in every method, so the methods' spread doesn't show this error. VASP repeated three of them in all but RPBE, and was a further 0.05 to 0.36 eV uphill (2% to 13% of the error). In rev-vdW-DF2, 93 differences between them of over 0.3 eV (5.1 on average) were 15% off, and 95% had the right sign. So rev-vdW-DF2 missed our pass mark (0.5 eV and 15%). For 3 that burn two precursors' ligands, the mean absolute error was 5.53 eV (8.9% of the mean size) in rev-vdW-DF2, 4.46 (7.1%) in r²SCAN+rVV10, 5.67 (9.1%) in optB88-vdW and 4.88 (7.8%) in RPBE. So rev-vdW-DF2 missed our pass mark (the same).", "Against 15 barriers of small molecules on Ru, Rh, Ir and NiAl, derived from measurements (three are those of functionals that match molecular beams, one of them RPBE), the mean absolute error was 0.41 eV (46% of the mean size) in rev-vdW-DF2, 0.50 (55%) in r²SCAN+rVV10, 0.35 (39%) in optB88-vdW and 0.16 (18%) in RPBE. On average rev-vdW-DF2 put the 7 from the gas 0.56 eV (77%) too low, the 5 splittings on the surface 0.29 eV (31%) too low and the 3 recombinations 0.28 eV (22%) too high. In rev-vdW-DF2, 29 differences between them of over 0.2 eV (0.87 on average) were 58% off, and 86% had the right sign. So rev-vdW-DF2 missed our pass mark (0.2 eV and 25%, with differences under 50% off and 85% right in sign). RPBE met it. Trends between faces are barely tested. No measured case had a halogen, a precursor or a large ligand, or was on Mo or a silicide.", "Against 9 binding energies of H, O and small molecules on Ru, Rh and Ir, derived from measurements, the mean absolute error was 0.33 eV (29% of the mean size) in rev-vdW-DF2, 0.49 (43%) in r²SCAN+rVV10, 0.33 (29%) in optB88-vdW and 0.29 (25%) in RPBE. In rev-vdW-DF2, all of them were too strong. RPBE's error is mostly that of NH₃ and two alkanes, which it binds too weakly or not at all. In rev-vdW-DF2, 7 differences between them of over 0.2 eV (0.61 on average) were 25% off, and 100% had the right sign. So rev-vdW-DF2 missed our pass mark (0.2 eV and 25%, with differences under 50% off and 85% right in sign). Trends between faces are barely tested. No measured case had a halogen, a precursor or a large ligand, or was on Mo or a compound."], "this_network": {"fragments": 70, "steps": {"with a saddle": 82, "with no saddle on their lowest proposed path": 5, "with an estimated top": 3, "dropped, since a fragment of theirs falls apart by itself": 1}, "layers": 10}, "how_steps_are_given": "Each functional's list is the reaction energy and the barrier (electronic, in eV), and log10 of the rate constant per second at 200, 300 and 400 °C. All are for the bare face, and count from reactants that lie apart, so crowding changes them. A rate is the constant times each reactant's coverage, and a landing's is for one site at its dose's pressure. The bonds and the prefactor are rev-vdW-DF2's, and the prefactor goes with the electronic barrier at 300 °C. The lists of fastest steps rank only scissions, chosen transfers and desorption, and not additions or most other reverse steps, which may be faster.", "cycle": {"simulation": "rev-vdW-DF2's at 350 °C", "outcome": "growth, off the film's composition, with solid C favoured; a dose converts or removes nearly all of the main solid within reach, so the amounts may depend on that assumed depth; the deposit rises steeply with a longer dose of Ni(EtCp)2, to several layers", "its last cycle's balance for each Ni atom, to two figures, without traces but with side reactions, which an endless supply of gas can make huge": "Ni(EtCp)2(g) + 0.58 AlI3(g) → 0.18 Ni5Al3(s) + 0.03 Ni3Al(s) + 2 cyclo[C(CHCH3)CHCHCHCH](g) + 0.97 H2(g) + 0.84 I2(g)", "doubt": "For its gases to leave at 350 °C, the model's crowding has to weaken their binding: I2's by at least 1.2 eV. On a real face they may stay, or react in another way.", "route": "One closed route along that cycle's net flows, for one unit of Ni5Al3. Others run beside it, so its net reaction needn't be the balance. On balance this route takes up no H2.", "net": {"reaction": "5 Ni(EtCp)2(g) + 3 AlI3(g) → Ni5Al3(s) + 10 cyclo[C(CHCH3)CHCHCHCH](g) + 5 H2(g) + 9/2 I2(g)", "electronic energy, and free energy at 200, 300 and 400 °C with each gas at 1 bar, in eV": {"rev-vdW-DF2": [10.84, 1.78, 0.21, -1.38], "r²SCAN+rVV10": [14.86, 5.79, 4.22, 2.63], "optB88-vdW": [10.96, 1.9, 0.32, -1.26], "RPBE": [9.3, 0.23, -1.34, -2.93]}, "agreement": "The functionals disagree on the sign at 300 °C, where they differ by up to 5.56 eV, or 365% of its mean size.", "by_other_methods": {"about": "Enthalpy at 298 K, partly from measurement. The gases and the solid's free atoms are in each method, in Gaussians, with rev-vdW-DF2's vibrations. The atoms condense by their elements' measured enthalpies of sublimation (CRC Handbook, 2000), and a compound forms from its elements in rev-vdW-DF2. It has no spin–orbit coupling, whose lowering of a heavy atom would put deposition further downhill. No rate or simulation uses it. Against the tabulated enthalpies of 12 reductions of gaseous halides and oxides by H₂, the mean absolute error was 0.46 eV (20% of the mean size) in ωB97M-V, 0.55 (23%) in ωB97M(2) and 0.35 (15%) in CCSD(T). So ωB97M-V missed our pass mark (0.5 eV and 15%). On the 26 reactions by which the slabs' methods were checked, the mean absolute error was 0.72 eV (21% of the mean size) in ωB97M-V, 0.85 (25%) in ωB97M(2) and 0.32 (9.4%) in CCSD(T). On the 3 that burn ligands, the mean absolute error was 1.68 eV (2.7% of the mean size) in ωB97M-V, 1.68 (2.7%) in ωB97M(2) and 0.32 (2.1%) in CCSD(T) (on the 1 that gave a value). No scored case had Rh or Ir. The double hybrid ωB97M(2) can break down on Ni and Co complexes: it gives 4.0 eV for Ni(CO)4 → Ni + 4 CO, over twice CCSD(T)'s 1.9. No scored case had Co.", "enthalpy_at_25_°C_eV": {"ωB97M-V": 12.5, "ωB97M(2)": 17.39}}}, "doses": [{"dose": "Ni(EtCp)2", "sum": "5 Ni(EtCp)2(g) → 5 Ni(s) + 10 cyclo[C(CHCH3)CHCHCHCH](g) + 5 H2(g)", "steps": [{"step": "Ni(EtCp)2(g) → Ni(EtCp)2*", "times": "5", "rev-vdW-DF2": [-1.04, 0.0, 3.7, 3.7, 3.6], "r²SCAN+rVV10": [-1.03, 0.0, 3.7, 3.7, 3.6], "optB88-vdW": [-1.14, 0.0, 3.7, 3.7, 3.6], "RPBE": [0.18, 0.18, -4.7, -4.2, -3.8]}, {"step": "Ni(EtCp)2* → Ni(EtCp)* + (EtCp)*", "times": "5", "rev-vdW-DF2": [-1.71, 0.75, 5.7, 6.9, 7.8], "r²SCAN+rVV10": [-1.71, 0.88, 4.4, 5.8, 6.9], "optB88-vdW": [-1.54, 0.78, 5.4, 6.7, 7.6], "RPBE": [-0.74, 1.16, 1.4, 3.3, 4.7], "bonds_at_the_saddle": "Ni–C 2.02 Å", "log10_prefactor": 13.6}, {"step": "Ni(EtCp)* → Ni(cyclo[C(CHCH3)CHCHCHCH])* + H*", "times": "5", "rev-vdW-DF2": [0.62, 1.03, 3.7, 5.3, 6.5], "r²SCAN+rVV10": [0.63, 1.07, 3.3, 5.0, 6.2], "optB88-vdW": [0.64, 1.06, 3.3, 5.0, 6.2], "RPBE": [0.87, 1.18, 2.1, 3.9, 5.3], "bonds_at_the_saddle": "C–H 1.90 Å", "log10_prefactor": 14.4}, {"step": "Ni(cyclo[C(CHCH3)CHCHCHCH])* → Ni* + cyclo[C(CHCH3)CHCHCHCH]*", "times": "5", "note": "Its top is the highest of several saddles.", "rev-vdW-DF2": [1.04, 1.35, -1.0, 1.4, 3.2], "r²SCAN+rVV10": [1.09, 1.43, -1.9, 0.7, 2.6], "optB88-vdW": [1.11, 1.43, -1.8, 0.8, 2.6], "RPBE": [1.38, 1.69, -4.6, -1.5, 0.6], "bonds_at_the_saddle": "Ni–C 2.83 Å", "log10_prefactor": 13.3}, {"step": "(EtCp)* → cyclo[C(CHCH3)CHCHCHCH]* + H*", "times": "5", "rev-vdW-DF2": [0.2, 0.8, 5.9, 7.1, 8.0], "r²SCAN+rVV10": [0.15, 0.82, 5.8, 7.0, 7.9], "optB88-vdW": [0.2, 0.84, 5.5, 6.8, 7.7], "RPBE": [0.45, 0.95, 4.4, 5.9, 6.9], "bonds_at_the_saddle": "C–H 1.78 Å", "log10_prefactor": 14.2}, {"step": "cyclo[C(CHCH3)CHCHCHCH]* → cyclo[C(CHCH3)CHCHCHCH](g)", "times": "10", "rev-vdW-DF2": [1.34, 1.34, 4.6, 7.0, 8.7], "r²SCAN+rVV10": [1.61, 1.61, 1.7, 4.6, 6.7], "optB88-vdW": [1.26, 1.26, 5.5, 7.8, 9.3], "RPBE": [-0.28, 0.0, 13.0, 13.1, 13.1], "log10_prefactor": 18.8}, {"step": "2 H* → H2*", "times": "5", "note": "Its top is the highest of several saddles.", "rev-vdW-DF2": [0.57, 0.78, 5.4, 6.9, 7.9], "r²SCAN+rVV10": [0.86, 0.87, 4.4, 6.1, 7.3], "optB88-vdW": [0.44, 0.78, 5.5, 7.0, 8.0], "RPBE": [0.36, 0.74, 5.8, 7.3, 8.3], "bonds_at_the_saddle": "H–H 1.26 Å", "log10_prefactor": 13.8}, {"step": "H2* → H2(g)", "times": "5", "rev-vdW-DF2": [0.04, 0.04, 11.8, 11.7, 11.6], "r²SCAN+rVV10": [0.04, 0.04, 11.8, 11.7, 11.6], "optB88-vdW": [0.05, 0.05, 11.6, 11.6, 11.5], "RPBE": [-0.01, 0.0, 12.3, 12.1, 11.9], "log10_prefactor": 12.0}, {"step": "Ni* → Ni(s)", "times": "5", "reaction_energy_eV": {"rev-vdW-DF2": -0.96, "r²SCAN+rVV10": -1.2, "optB88-vdW": -0.92, "RPBE": -0.87}}]}, {"dose": "AlI3", "sum": "5 Ni(s) + 3 AlI3(g) → Ni5Al3(s) + 9/2 I2(g)", "steps": [{"step": "AlI3(g) → AlI3*", "times": "3", "rev-vdW-DF2": [-2.06, 0.0, 4.6, 4.6, 4.5], "r²SCAN+rVV10": [-2.22, 0.0, 4.4, 4.6, 4.5], "optB88-vdW": [-2.06, 0.0, 4.6, 4.6, 4.5], "RPBE": [-0.83, 0.0, 4.6, 4.6, 4.5]}, {"step": "AlI3* → AlI2* + I*, with no saddle by assumption", "times": "3", "note": "Many starts of AlI3* fell apart as they relaxed on the learned potential PET-MAD, so the simulation lets it split and rejoin with no saddle, beside any path that has one. DFT didn't test that.", "reaction_energy_eV": {"rev-vdW-DF2": -0.26, "r²SCAN+rVV10": -0.41, "optB88-vdW": -0.18, "RPBE": -0.27}}, {"step": "AlI2* → AlI* + I*", "times": "3", "rev-vdW-DF2": [-0.11, 0.09, 11.2, 11.4, 11.5], "r²SCAN+rVV10": [-0.24, 0.07, 11.5, 11.6, 11.7], "optB88-vdW": [-0.03, 0.12, 10.9, 11.1, 11.3], "RPBE": [-0.08, 0.12, 11.0, 11.2, 11.3], "bonds_at_the_saddle": "Al–I 2.90 Å", "log10_prefactor": 12.2}, {"step": "AlI* → Al* + I*", "times": "3", "rev-vdW-DF2": [0.5, 0.65, 5.7, 6.9, 7.7], "r²SCAN+rVV10": [0.57, 0.8, 4.0, 5.5, 6.5], "optB88-vdW": [0.56, 0.68, 5.4, 6.6, 7.5], "RPBE": [0.87, 0.96, 2.3, 4.1, 5.3], "bonds_at_the_saddle": "Al–I 2.98 Å", "log10_prefactor": 12.6}, {"step": "3 Ni(s) + Al* → Ni3Al(s)", "times": "5/3", "reaction_energy_eV": {"rev-vdW-DF2": -1.93, "r²SCAN+rVV10": -1.96, "optB88-vdW": -1.88, "RPBE": -2.0}}, {"step": "5/4 Ni3Al(s) + Al* → 3/4 Ni5Al3(s)", "times": "4/3", "reaction_energy_eV": {"rev-vdW-DF2": -1.41, "r²SCAN+rVV10": -1.49, "optB88-vdW": -1.36, "RPBE": -1.52}}, {"step": "2 I* → I2(g)", "times": "9/2", "note": "No minimum was found for I2*, whose pieces stand for it.", "rev-vdW-DF2": [3.24, 3.24, -18.4, -12.6, -8.5], "r²SCAN+rVV10": [3.71, 3.71, -23.4, -16.7, -12.0], "optB88-vdW": [3.15, 3.15, -17.5, -11.8, -7.8], "RPBE": [2.29, 2.29, -8.3, -4.2, -1.3], "log10_prefactor": 15.9}]}]}, "competing_reactions": {"fastest_steps_of_each_reactant_and_ligand": {"Ni(EtCp)2*": [{"step": "Ni(EtCp)2* → Ni(EtCp)2(g)", "rev-vdW-DF2": [1.04, 1.04, 8.6, 10.3, 11.5], "r²SCAN+rVV10": [1.03, 1.03, 8.7, 10.4, 11.6], "optB88-vdW": [1.14, 1.14, 7.5, 9.4, 10.7], "RPBE": [-0.18, 0.0, 13.0, 13.1, 13.1], "log10_prefactor": 19.4}, {"step": "Ni(EtCp)2* → Ni(EtCp)* + (EtCp)*", "values": "as above"}, {"step": "Ni(EtCp)2* → Ni(cyclo[C(CHCH3)CHCHCHCH])(EtCp)* + H*", "rev-vdW-DF2": [-0.38, 0.87, 4.8, 6.1, 7.0], "r²SCAN+rVV10": [-0.43, 1.11, 2.2, 4.0, 5.2], "optB88-vdW": [-0.17, 0.95, 3.9, 5.4, 6.4], "RPBE": [1.04, 1.22, 1.0, 3.0, 4.4], "bonds_at_the_saddle": "C–H 1.79 Å", "log10_prefactor": 13.7}], "AlI3*": [{"step": "AlI3* → AlI2* + I*", "rev-vdW-DF2": [-0.26, 0.0, 13.0, 13.1, 13.1], "r²SCAN+rVV10": [-0.41, 0.0, 13.0, 13.1, 13.1], "optB88-vdW": [-0.18, 0.0, 12.9, 12.8, 12.7], "RPBE": [-0.27, 0.0, 13.0, 13.1, 13.0], "bonds_at_the_saddle": "Al–I 4.35 Å", "log10_prefactor": 13.1}, {"step": "AlI3* → AlI3(g)", "rev-vdW-DF2": [2.06, 2.06, -4.2, -0.6, 1.9], "r²SCAN+rVV10": [2.22, 2.22, -5.9, -2.0, 0.7], "optB88-vdW": [2.06, 2.06, -4.2, -0.6, 1.9], "RPBE": [0.83, 0.83, 8.9, 10.2, 11.1], "log10_prefactor": 17.5}], "H2*": [{"step": "H2* → H2(g)", "values": "as above"}, {"step": "H2* → 2 H*", "note": "Its top is the highest of several saddles.", "rev-vdW-DF2": [-0.57, 0.21, 8.8, 9.0, 9.2], "r²SCAN+rVV10": [-0.86, 0.01, 10.9, 10.8, 10.7], "optB88-vdW": [-0.44, 0.33, 7.5, 8.0, 8.3], "RPBE": [-0.36, 0.38, 6.9, 7.5, 7.9], "bonds_at_the_saddle": "H–H 1.26 Å", "log10_prefactor": 10.9}], "(EtCp)*": [{"step": "(EtCp)* → cyclo[C(CHCH3)CHCHCHCH]* + H*", "values": "as above"}]}, "the_precursor_alone": {"about": "One dose and purge of the precursor on the clean face at 400 °C, in rev-vdW-DF2's simulation.", "gases_given_off_less_taken_up_per_nm2": {"cyclo[C(CHCH3)CHCHCHCH](g)": 50, "H2(g)": 26, "Ni(EtCp)2(g)": -25, "EtCpH(g)": 0.0077}, "left_on_each_nm2": {"Ni*": 1.7, "C2*": 0.15, "C*": 0.11, "CCCHCHCC*": 0.056}, "one_of_its_routes": "Ni(EtCp)2(g) → Ni(s) + 2 cyclo[C(CHCH3)CHCHCHCH](g) + H2(g)", "steps": [{"step": "Ni(EtCp)2(g) → Ni(EtCp)2*", "values": "as above"}, {"step": "Ni(EtCp)2* → Ni(EtCp)* + (EtCp)*", "values": "as above"}, {"step": "Ni(EtCp)* → Ni(cyclo[C(CHCH3)CHCHCHCH])* + H*", "values": "as above"}, {"step": "Ni(cyclo[C(CHCH3)CHCHCHCH])* → Ni* + cyclo[C(CHCH3)CHCHCHCH]*", "values": "as above"}, {"step": "(EtCp)* → cyclo[C(CHCH3)CHCHCHCH]* + H*", "values": "as above"}, {"step": "cyclo[C(CHCH3)CHCHCHCH]* → cyclo[C(CHCH3)CHCHCHCH](g)", "times": "2", "values": "as above"}, {"step": "2 H* → H2*", "values": "as above"}, {"step": "H2* → H2(g)", "values": "as above"}, {"step": "Ni* → Ni(s)", "values": "as above"}]}, "by_thermodynamics": {"about": "Each reactant's most favourable overall reaction by itself or with the film, whatever its rate, among the calculated solids and this network's gases, by rev-vdW-DF2's free energy at 300 °C.", "Ni(EtCp)2": {"reaction": "3/2 NiAl(s) + Ni(EtCp)2(g) → 1/2 Ni5Al3(s) + 19/2 C(s) + 9/2 CH4(g)", "electronic energy, and free energy at 200, 300 and 400 °C with each gas at 1 bar, in eV": {"rev-vdW-DF2": [-6.07, -8.1, -8.47, -8.82], "r²SCAN+rVV10": [-5.8, -7.83, -8.2, -8.55], "optB88-vdW": [-6.22, -8.25, -8.62, -8.97], "RPBE": [-5.11, -7.14, -7.51, -7.86]}, "agreement": "The functionals agree on the sign at 300 °C, where they differ by up to 1.11 eV, or 14% of its mean size."}, "AlI3": "none", "H2": "none"}, "decomposition_in_the_gas": {"method": "Single points in Gaussian bases in our DFT code, on PBE0-D3(BJ) structures, for the single steps that a search with the learned potential OrbMol-v2 found likeliest. Saddles have transition-state theory's rates, and bonds that break without one a ceiling, from rejoining at every collision. The rates are for 10 Pa of the vapour in 100 Pa of N2, and are forward ones alone, so less is lost where the products rejoin. Surfaces, chains and routes of several steps aren't counted, and can be far faster. Against 5 measured rates of silanes' and aluminium alkyls' eliminations at high pressure, the rates were off by a mean factor of 18.1 in ωB97M-V, 19.8 in PBE0-D3(BJ) and 86.0 in r²SCAN-D4. As free-energy barriers, in ωB97M-V, 8 differences between them of over 0.2 eV (0.68 on average) were 29% off, and 100% had the right sign. So ωB97M-V missed our pass mark (tenfold, with differences under 50% off and 85% right in sign). No transition metal's rate was checked, nor the slowing at low pressure. These rates aren't in the simulation.", "Ni(EtCp)2": {"fastest_at_400_°C": "Ni(EtCp)2 → NiH(EtCp) + cyclo[C(CHCH3)CHCHCHCH]", "log10 of a ceiling on the calculated channels' forward rate per second at 200, 300 and 400 °C": {"ωB97M-V": [-12.8, -8.1, -4.6], "PBE0-D3(BJ)": [-11.4, -7.0, -3.7], "r²SCAN-D4": [-8.5, -4.0, -0.8], "ωB97M(2)": [-11.2, -6.0, -2.4]}}, "AlI3": {"fastest_at_400_°C": "AlI3 → AlI2 + I", "log10 of a ceiling on the calculated channels' forward rate per second at 200, 300 and 400 °C": {"ωB97M-V": [-21.0, -15.3, -11.3], "PBE0-D3(BJ)": [-20.9, -15.2, -11.2], "r²SCAN-D4": [-20.4, -14.8, -10.9], "ωB97M(2)": [-22.0, -16.1, -12.0], "CCSD(T)": [-21.9, -16.1, -12.0]}, "notes_on_the_results": {"doubts": ["The splitting of Al2I6 isn't counted as decomposition. In ωB97M-V, 14.1% of the formula units in 10 Pa are single AlI3 at 100 °C, and 100% at 400 °C. The total lacks their reactions with each other, and the oligomers' own channels."]}}, "H2": {"fastest_at_400_°C": "H2 → 2 H", "log10 of a ceiling on the calculated channels' forward rate per second at 200, 300 and 400 °C": {"ωB97M-V": [-39.8, -31.6, -25.8], "PBE0-D3(BJ)": [-38.0, -30.1, -24.5], "r²SCAN-D4": [-39.4, -31.3, -25.6], "ωB97M(2)": [-39.8, -31.6, -25.8], "CCSD(T)": [-40.2, -31.9, -26.1]}}}}, "simulated_growth": {"about": "Simulated every 25 °C. Growth is the metal's atoms a nm² in the last cycle, and counts from 0.15. It's unlimited, as in chemical vapour deposition, if it's over 30 or if a dose of the precursor by itself still deposits over a quarter as much after 200 to 1,900 s of it, on the shared steps, which lack any traps or routes that this cycle's add. That deposit may then still be changing, by tenfold or more. What one reactant deposits otherwise is named at about that share, and etching is a net loss of the metal. Such rates assume an endless supply of gas. Self-limited growth needn't be saturated, since the cycle may clear the residues that stop a reactant by itself. A window is where growth is self-limited, the metal's share of the deposit is within 9 at.% of the film's, the precursor doesn't go on depositing with its residues, and no foreign solid is named. One is named only if it's favoured at the end of every dose (in unlimited growth, of the precursor's), among the elements and the incomplete set of compounds, nearly all binary, that were calculated. The face also has to hold over one atom a nm² of each of its foreign elements, even if only in whole ligands, so a solid may be favoured within a window too. Of several, the one that gains most for each of its atoms is named, though another may be more stable. Wherever growth passed those tests as self-limited, up to five cycles were also run with the precursor's dose 100 times as long, and likewise with that of any co-reactant with Al or Zn. The precursor's part of a deposit is its metal, and that co-reactant's is all the rest. Unless that part was then under 4.5 atoms a nm², or under 7.5 times the usual growth, whole runs followed with the dose 10 and 100 times as long, and one that swings gives its mean. A rise from one length to the next is steep if each usual dose's length adds over 0.15 atoms a nm², and over a quarter of the usual growth. Growth doesn't count as self-limited where that part passes 45 atoms a nm² (80 for the precursor on a metal, with a co-reactant of Si or B, or with one of Al or Zn where the precursor alone deposits under 0.15) with or after a steep rise, even if it then levels off. Where the hundredfold dose gave under 45, but over 13.5 and over 22.5 times the usual growth, a dose 1,000 times as long was run too, which counts only if its own rise is steep. All those runs start from the clean face, which a longer dose can poison sooner, so a rise can be missed. The amounts are given up to 400 °C, and not for the further runs. All four functionals put every checked deposition from a halide, a carbonyl or RuO4 too far uphill, by about half of its enthalpy's mean size, so a lack of growth, or etching, may be false even where they agree.", "doubt": "Any metal from the precursor by itself grows at this compound face's rates, though it would soon cover the face, so such growth may be false. The precursor's carbon has no sink in the model's main runs, so any that stays shuts the face, and limits the growth by assumption. A lack of deposition by the precursor alone, or a window's upper end, is therefore no sign that it's stable. In the other limit, if its carbon can also become graphite with no barrier, which may be too easy, the precursor alone first goes on depositing at 225 °C in rev-vdW-DF2. Only bare C atoms and chains become graphite, so any other fragments can jam the face, and delay that by over 100 K. Growth counts as self-limited at 375 °C in rev-vdW-DF2, though it's unlimited at a lower temperature. Only thresholds tell the two apart, so it may still rise in step with the dose. In rev-vdW-DF2 at 325 to 400 °C a dose converts or removes nearly all of the main solid in the one layer within reach, so with a deeper reach it might go on.", "rev-vdW-DF2": {"outcomes": {"50 °C": "no growth of NiAl", "75 to 100 °C": "no growth of NiAl, with solid C favoured", "125 to 175 °C": "no growth of NiAl", "200 to 250 °C": "unlimited growth, off the film's composition, with solid C favoured", "275 °C": "growth, off the film's composition; the deposit rises steeply with a longer dose of Ni(EtCp)2, to several layers", "300 °C": "growth, off the film's composition, with solid C favoured; the deposit rises steeply with a longer dose of Ni(EtCp)2, to several layers", "325 to 350 °C": "growth, off the film's composition, with solid C favoured; a dose converts or removes nearly all of the main solid within reach, so the amounts may depend on that assumed depth; the deposit rises steeply with a longer dose of Ni(EtCp)2, to several layers", "375 °C": "self-limited growth, off the film's composition; a dose converts or removes nearly all of the main solid within reach, so the amounts may depend on that assumed depth", "400 °C": "growth, off the film's composition; a dose converts or removes nearly all of the main solid within reach, so the amounts may depend on that assumed depth; the deposit rises steeply with a longer dose of Ni(EtCp)2, to several layers; the precursor by itself deposits more if its residues can form Ni3C (which is unstable to its elements at 300 °C, and so stands for an impure film)", "425 to 650 °C": "growth; a dose converts or removes nearly all of the main solid within reach, so the amounts may depend on that assumed depth; the deposit rises steeply with a longer dose of Ni(EtCp)2, to several layers; the precursor by itself deposits more if its residues can form Ni3C (which is unstable to its elements at 300 °C, and so stands for an impure film)"}, "°C": [100, 150, 200, 250, 300, 350, 400], "Ni in a cycle": [0, 0, 0.25, 1.8, 4.7, 16, 22], "Al in a cycle": [0, 0, 0.049, 0.62, 2.3, 8.9, 15], "Ni from the precursor alone, with no sink for its carbon": [0, 0, 0.068, 0.86, 0.36, 0.23, 0.13], "the same if its residues can form solids": [0, 0, 0.068, 0.86, 0.36, 1.4, 13], "Ni from the precursor alone, if its residues can form solids, and its carbon graphite, with no barrier": [0, 0, 0.068, 1.1, 1.1, 7.3, 21], "atoms a nm² in a cycle with longer doses of Ni(EtCp)2": {"275 °C": {"times as long": [1, 10, 100], "Ni": [2.4, 15, 120], "Al": [1.1, 2.1, 2.1]}, "300 °C": {"times as long": [1, 10, 100], "Ni": [4.7, 37, 210], "Al": [2.3, 5.4, 5.4]}, "325 °C": {"times as long": [1, 10, 100], "Ni": [9.6, 61, 200], "Al": [4.9, 13, 13]}, "350 °C": {"times as long": [1, 10, 100], "Ni": [16, 64, 160], "Al": [8.9, 24, 32]}, "375 °C": {"times as long": [1, 10, 100], "Ni": [20, 58, 160], "Al": [12, 29, 58]}, "400 °C": {"times as long": [1, 10, 100], "Ni": [22, 73, 210], "Al": [15, 44, 85]}}, "still_changing_in_the_last_cycle": "200 °C", "C left in broken ligands by its first dose": [0.25, 0.44, 0.8, 0.52, 0.2, 0.77, 0.74], "at_175_°C_where_the_cycles_give_no_growth": {"left_on_each_nm2": {"I*": 6.4, "Ni(EtCp)*": 2.3, "Ni(cyclo[C(CHCH3)CHCHCHCH])*": 0.064}, "most_limiting_step": "Ni(cyclo[C(CHCH3)CHCHCHCH])* → Ni* + cyclo[C(CHCH3)CHCHCHCH]*, in the dose and purge of AlI3. Its barrier on the bare face is 1.35 eV. Made ten times faster both ways, it raises the growth a few cycles later from 0.03 to 0.18, the most of 10 tried that pile up no residue. Over the last 20 of 200 more cycles the mean growth is 0.18 with that haste, and 0.03 without. It makes a bare adatom, which real growth may not need."}}, "r²SCAN+rVV10": {"outcomes": {"50 °C": "no growth of NiAl, with solid C favoured", "75 to 250 °C": "no growth of NiAl", "275 to 300 °C": "self-limited growth, off the film's composition", "325 to 350 °C": "self-limited growth, with solid C favoured", "375 °C": "self-limited growth, off the film's composition, with solid C favoured", "400 to 500 °C": "self-limited growth", "525 to 650 °C": "self-limited growth; the precursor by itself deposits more if its residues can form Ni3C (which is unstable to its elements at 300 °C, and so stands for an impure film)"}, "°C": [100, 150, 200, 250, 300, 350, 400], "Ni in a cycle": [0, 0, 0.017, 0.15, 0.2, 0.58, 1.4], "Al in a cycle": [0, 0, 0.015, 0.026, 0.12, 0.51, 1.1], "Ni from the precursor alone, with no sink for its carbon": [0, 0, 0, 0.026, 0.0096, 0.023, 0.023], "Ni from the precursor alone, if its residues can form solids, and its carbon graphite, with no barrier": [0, 0, 0, 0.028, 0.025, 0.23, 1.1], "atoms a nm² in a cycle with longer doses of Ni(EtCp)2": {"350 °C": {"times as long": [1, 10, 100], "Ni": [0.58, 1.8, 4.6], "Al": [0.51, 0.82, 1.6]}}, "still_changing_in_the_last_cycle": "250 to 275 °C", "earlier_cycles_that_did_grow_where_the_last_doesn't,_if_ten_or_more": {"250 °C": 99}, "C left in broken ligands by its first dose": [4.5, 4.2, 3.8, 3.1, 3.4, 3.9, 2.5], "at_250_°C_where_the_cycles_give_no_growth": {"left_on_each_nm2": {"I*": 6.4, "CCHCHCHC*": 1.6, "Ni(EtCp)*": 0.085}, "most_limiting_step": "Ni(EtCp)2* → Ni(EtCp)* + (EtCp)*, in the dose and purge of Ni(EtCp)2. Its barrier on the bare face is 0.88 eV. Made ten times faster both ways, it raises the growth a few cycles later from 0.14 to 0.36, the most of 12 tried that pile up no residue. Over the last 20 of 200 more cycles the mean growth is 0.25 with that haste, and 0.092 without."}}, "optB88-vdW": {"outcomes": {"50 to 75 °C": "no growth of NiAl", "100 to 125 °C": "no growth of NiAl, with solid C favoured", "150 to 200 °C": "no growth of NiAl", "225 to 300 °C": "unlimited growth, off the film's composition, with solid C favoured", "325 °C": "unlimited growth, off the film's composition, with solid C favoured; the precursor by itself deposits more if its residues can form Ni3C (which is unstable to its elements at 300 °C, and so stands for an impure film)", "350 to 375 °C": "growth, off the film's composition; the deposit rises steeply with a longer dose of Ni(EtCp)2, to several layers; the precursor by itself deposits more if its residues can form Ni3C (which is unstable to its elements at 300 °C, and so stands for an impure film)", "400 °C": "unlimited growth, off the film's composition, with solid C favoured; the precursor by itself deposits more if its residues can form Ni3C (which is unstable to its elements at 300 °C, and so stands for an impure film)", "425 to 650 °C": "unlimited growth, off the film's composition; a dose converts or removes nearly all of the main solid within reach, so the amounts may depend on that assumed depth; the precursor by itself deposits more if its residues can form Ni3C (which is unstable to its elements at 300 °C, and so stands for an impure film)"}, "°C": [100, 150, 200, 250, 300, 350, 400], "Ni in a cycle": [0, 0, 0.049, 1.6, 3.2, 14, 47], "Al in a cycle": [0, 0, 0.017, 0.5, 1.1, 5.4, 20], "Ni from the precursor alone, with no sink for its carbon": [0, 0, 0.015, 0.49, 2.9, 1.2, 4.0], "the same if its residues can form solids": [0, 0, 0.015, 0.49, 3.0, 6.4, 38], "Ni from the precursor alone, if its residues can form solids, and its carbon graphite, with no barrier": [0, 0, 0.015, 0.49, 3.0, 7.4, 37], "atoms a nm² in a cycle with longer doses of Ni(EtCp)2": {"350 °C": {"times as long": [1, 10, 100], "Ni": [14, 130, 640], "Al": [5.4, 19, 20]}, "375 °C": {"times as long": [1, 10, 100], "Ni": [29, 250, 930], "Al": [11, 45, 45]}}, "C left in broken ligands by its first dose": [0.025, 0.15, 0.71, 1.3, 0.01, 0.053, 0.19], "at_200_°C_where_the_cycles_give_no_growth": {"left_on_each_nm2": {"I*": 6.3, "Ni(EtCp)*": 2.3, "Ni(cyclo[C(CHCH3)CHCHCHCH])*": 0.1}, "most_limiting_step": "Ni(cyclo[C(CHCH3)CHCHCHCH])* → Ni* + cyclo[C(CHCH3)CHCHCHCH]*, in the dose and purge of AlI3. Its barrier on the bare face is 1.43 eV. Made ten times faster both ways, it raises the growth a few cycles later from 0.049 to 0.3, the most of 9 tried that pile up no residue. Over the last 20 of 200 more cycles the mean growth is 0.3 with that haste, and 0.049 without. It makes a bare adatom, which real growth may not need."}}, "RPBE": {"outcomes": {"50 to 450 °C": "no growth of NiAl", "475 to 525 °C": "etching", "550 to 650 °C": "etching; a dose converts or removes nearly all of the main solid within reach, so the amounts may depend on that assumed depth"}, "°C": [100, 150, 200, 250, 300, 350, 400], "Ni in a cycle": [0, 0, 0, 0, 0, 0, 0], "Al in a cycle": [0, 0, 0, 0, 0, 0, 0], "Ni from the precursor alone, with no sink for its carbon": [0, 0, 0, 0, 0, 0, 0], "Ni from the precursor alone, if its residues can form solids, and its carbon graphite, with no barrier": [0, 0, 0, 0, 0, 0, 0], "C left in broken ligands by its first dose": [0, 0, 0, 0, 0, 0, 0], "at_400_°C_where_the_cycles_give_no_growth": {"left_on_each_nm2": {"Ni*": 0.072}}}, "rev-vdW-DF2, if every adsorbate crowds every other": {"50 to 75 °C": "no growth of NiAl", "100 to 150 °C": "no growth of NiAl, with solid C favoured", "175 to 275 °C": "no growth of NiAl", "300 °C": "unlimited growth", "325 °C": "unlimited growth, off the film's composition; the precursor by itself deposits more if its residues can form Ni3C (which is unstable to its elements at 300 °C, and so stands for an impure film)", "350 °C": "self-limited growth, off the film's composition; the precursor by itself deposits more if its residues can form Ni3C (which is unstable to its elements at 300 °C, and so stands for an impure film)", "375 °C": "growth; the deposit rises steeply with a longer dose of Ni(EtCp)2, to several layers; the precursor by itself deposits more if its residues can form Ni3C (which is unstable to its elements at 300 °C, and so stands for an impure film)", "400 to 625 °C": "growth; a dose converts or removes nearly all of the main solid within reach, so the amounts may depend on that assumed depth; the deposit rises steeply with a longer dose of Ni(EtCp)2, to several layers; the precursor by itself deposits more if its residues can form Ni3C (which is unstable to its elements at 300 °C, and so stands for an impure film)", "650 °C": "growth; a dose converts or removes nearly all of the main solid within reach, so the amounts may depend on that assumed depth; the deposit rises steeply with a longer dose of Ni(EtCp)2, to several layers"}, "rev-vdW-DF2, if a metal atom can join or leave the film with one halogen, as at a kink": {"50 °C": "no growth of NiAl", "75 to 100 °C": "no growth of NiAl, with solid C favoured", "125 to 175 °C": "no growth of NiAl", "200 to 250 °C": "unlimited growth, off the film's composition, with solid C favoured", "275 °C": "growth, off the film's composition; the deposit rises steeply with a longer dose of Ni(EtCp)2, to several layers", "300 °C": "growth, off the film's composition, with solid C favoured; the deposit rises steeply with a longer dose of Ni(EtCp)2, to several layers", "325 to 350 °C": "growth, off the film's composition, with solid C favoured; a dose converts or removes nearly all of the main solid within reach, so the amounts may depend on that assumed depth; the deposit rises steeply with a longer dose of Ni(EtCp)2, to several layers", "375 °C": "self-limited growth, off the film's composition; a dose converts or removes nearly all of the main solid within reach, so the amounts may depend on that assumed depth", "400 °C": "growth, off the film's composition; a dose converts or removes nearly all of the main solid within reach, so the amounts may depend on that assumed depth; the deposit rises steeply with a longer dose of Ni(EtCp)2, to several layers; the precursor by itself deposits more if its residues can form Ni3C (which is unstable to its elements at 300 °C, and so stands for an impure film)", "425 to 650 °C": "growth; a dose converts or removes nearly all of the main solid within reach, so the amounts may depend on that assumed depth; the deposit rises steeply with a longer dose of Ni(EtCp)2, to several layers; the precursor by itself deposits more if its residues can form Ni3C (which is unstable to its elements at 300 °C, and so stands for an impure film)"}}, "one_simulated_cycle": {"about": "Cycle 34 of rev-vdW-DF2's simulation at 350 °C, on each nm². Only the largest amounts are given.", "doses": [{"dose": "Ni(EtCp)2", "gases_given_off_less_taken_up": {"cyclo[C(CHCH3)CHCHCHCH](g)": 31, "H2(g)": 16, "Ni(EtCp)2(g)": -16, "EtCpH(g)": 0.0062}, "left_after_its_purge": {"I*": 3.7, "Ni*": 1.3, "cyclo[C(CC)CCHCHCH]*": 0.18, "CCCHCHCC*": 0.097, "CCHCHCHC*": 0.067}, "change_in_solids": {"Ni(s)": 7.3, "Ni3Al(s)": 5.2, "Ni5Al3(s)": -1.7, "NiAl(s)": -0.025}}, {"dose": "AlI3", "gases_given_off_less_taken_up": {"I2(g)": 13, "AlI3(g)": -8.9, "I(g)": 0.075, "HI(g)": 0.038, "H2(g)": 0.027}, "left_after_its_purge": {"I*": 4.3, "cyclo[C(CC)CCHCHCH]*": 0.18, "CCCHCHCC*": 0.13, "C2*": 0.061}, "change_in_solids": {"Ni(s)": -7.3, "Ni3Al(s)": -4.7, "Ni5Al3(s)": 4.5, "NiAl(s)": 0.065}}, {"dose": "H2", "gases_given_off_less_taken_up": {"H2(g)": -0.65, "HI(g)": 0.58, "C2H2(g)": 0.062, "CH4(g)": 0.04, "cyclo[C(CHCH3)CHCHCHCH](g)": 0.04, "C2H4(g)": 0.037, "CH3CCH(g)": 0.018}, "left_after_its_purge": {"I*": 3.7, "CCHCHCHC*": 0.096, "cyclo[C(CC)CCHCHCH]*": 0.096, "CCCHCHCC*": 0.074}, "change_in_solids": {}}]}, "simulated_window_up_to_400_°C": {"rev-vdW-DF2": "none", "r²SCAN+rVV10": "400 °C", "optB88-vdW": "none", "RPBE": "none", "agreement": "The functionals disagree on whether there is one.", "rev-vdW-DF2, if every adsorbate crowds every other": "none", "rev-vdW-DF2, if a metal atom can join or leave the film with one halogen, as at a kink": "none", "what the precursor's own deposition leaves of each window if its carbon can also become graphite with no barrier": {"r²SCAN+rVV10": "none"}, "self-limited growth, without the window's other conditions": {"rev-vdW-DF2": "375 °C", "r²SCAN+rVV10": "275 to 400 °C", "optB88-vdW": "none", "RPBE": "none"}}}